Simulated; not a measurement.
{"formula": "IrSbP", "space_group": "P2_1/c", "property": "point defect", "of": {"defect": "Se on P's site"}, "method": {"name": "HSE06 supercell at one k-point, with the atoms held where r²SCAN left them after a search in PBEsol, and corrected for its size", "program": "VASP 6.6.1, with our DFT code for the band gap and the permittivities, and pydefect 0.10.1 for the correction"}, "notes": ["Charges from +1 to −1 were calculated, in a supercell of 72 atoms whose images lie 11.7 Å apart. There, at one mean-value k-point, away from Γ, VASP relaxed eleven defect structures with PBEsol, and then, with r²SCAN, the best at each charge that the defect held. A relaxation stops, often at its first step in the second functional, once it is predicted to gain under 4 meV more in the first or 8 meV in the second, and that gain is counted. One that runs out of steps may have up to 50 meV left. The size correction (after Kumagai and Oba) uses a static permittivity of 24 to 25 by axis.", "Only the nearest neighbours are listed, so longer bonds may be left out."], "caution": "The crystal's structure or ground state is in some doubt; see the notes after the results.", "structure": {"cell": {"a": 6.246, "b": 6.19, "c": 6.265, "beta": 112.44}, "sites": [["Ir", "4e", 0.2058, 0.0168, 0.2018], ["Sb", "4e", 0.3434, 0.623, 0.1372], ["P", "4e", 0.1487, 0.136, 0.8254]], "relaxed_in": "r²SCAN", "starting_structure": "a calculated one from the Alexandria database"}, "values": {"host_band_gap_eV": 1.46, "stable_charges": [1, -1], "further_charges_may_be_stable": true, "transition_levels": [{"charges": "+1/-1", "above_valence_band_eV": 0.9, "below_conduction_band_eV": 0.56}]}, "ground_state": {"method": "r²SCAN", "program": "our DFT code", "energy_above_hull_meV_per_atom": 0, "magnetic_order": "none"}, "notes_on_the_results": {"notes": ["VASP then ran HSE06 on three of the defect's structures and on the perfect cell, with the atoms held. Those are the states that were stable in r²SCAN or might become so, and the hybrid hasn't tested any other charge. The valence-band top is the perfect cell's highest level, moved by r²SCAN's step from its k-point to the true top, and the gap of 1.5 eV is HSE06's by our DFT code. These values leave out spin–orbit coupling, which narrows the ground state's gap by 0.05 eV.", "As the Fermi level rises through the gap, the defect's charge goes from +1 to −1. (+1/−1) lies 0.90 eV above the valence-band top and 0.56 eV below the conduction-band bottom. It takes more than one electron at once, but there the charge 0 lies 0.05 eV higher, so near that a negative U isn't shown.", "Counting from the valence-band top, the study from r²SCAN's energies, in the same gap, has (+1/−1) at 1.00 eV.", "At a charge of +1, it has 3 Ir at 2.44 Å and 1 Sb at 2.65 Å, where P had 3 Ir at 2.36 Å and 1 Sb at 2.56 Å. At a charge of −1, it has 3 Ir at 2.51 Å and 1 Sb at 2.64 Å, where P had 3 Ir at 2.36 Å and 1 Sb at 2.56 Å.", "The remaining notes are on the crystal's structure and ground state.", "Without spin–orbit coupling, a narrow gap in r²SCAN of a compound of Sb, Te, Hg or Tl can be too wide as well as too narrow."], "on_the_method": {"known_error": "Twenty donors' levels were 0.13 eV from measured ones on average, but the eight deeper than 0.1 eV were 0.3 off and the worst 1.2."}}, "run_times": {"this_property": ["Our DFT code, r²SCAN single point (12 atoms, 48 k-points): 11 s on 4 vCPUs (Intel Xeon).", "Our DFT code, HSE06 single point with band energies (12 atoms, 72 k-points, bands at 7 k-points): 3.3 min on 16 vCPUs (AMD EPYC).", "Our DFT code, r²SCAN single point with band energies (12 atoms, 96 k-points, bands at 4 k-points): 18 s on 4 vCPUs (AMD EPYC).", "Our DFT code, r²SCAN DFPT Γ-point phonons, permittivity and Born charges with their ground state (12 atoms, 5×5×5 k-mesh, further k-points of its own for the field's response): 1.9 min on 16 vCPUs (AMD EPYC).", "pydefect, finite-size charge corrections, 12 runs: 2 to 3 s each on 4 vCPUs (AMD EPYC), summing to 26 s.", "Its runs, timed or not, include those on the perfect crystal, and the semilocal search for the defect's structures."]}}